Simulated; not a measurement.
{"formula": "Hg2F5", "space_group": "P-1", "property": "orbital make-up of the electronic states", "method": {"name": "r²SCAN, with Löwdin's projections of the states", "program": "our DFT code", "known_error": "In our tests on 61 crystals, our DFT code and VASP agreed within 0.05 eV on a centre and 1 point on a share nine times in ten, but another choice of orbitals often changes a share by 10 to 60% of itself, and typically moves a centre by 0.1 eV, or by 0.3 for an early metal's d and 0.7 for a metal's p."}, "notes": ["Our DFT code projects the states on free atoms' orbitals, made orthogonal by Löwdin's method, and our own script averages over energy, so counts and shares are approximate.", "A shell's centre is the mean energy of the middle 80% of its filled states, over all its element's atoms, and its marks are the means around their 10% and 90% points. Its count includes its share of the bonds, so a formally empty shell has one too.", "What a shell has below the lowest energy that is counted, as in the 2s bands of N, O and F, is left out, so its count can be short.", "Energies are from the valence-band top, and states are counted down to −12 eV, or −17 for Hg 5d. A shell may have gaps between its marks, so its centre is a mean and needn't be a level. Weight in a distant band can pull a mark far out, and the centre too.", "The shares of the highest filled and the lowest empty state are means over any states that are degenerate with them. Those within 0.3 eV can differ, since a flatter band nearby can outweigh that state.", "The rest of the states lies in shells that aren't named, such as most elements' outer s, or in no orbital, as between the atoms. Most metals' empty p shells aren't projected on, so their neighbours' counts and shares take in part of that weight.", "These states are calculated without spin–orbit coupling, which would split Hg 5d.", "The remaining notes are on the crystal's structure and ground state.", "r²SCAN can choose the wrong magnetic order, or give one to a crystal that really has none."], "caution": "The crystal's structure or ground state is in some doubt; see the notes after the results.", "values": {"filled_shells": {"Hg 5d": {"electrons_per_atom": 9.7, "centre_eV": -4.19, "lower_mark_eV": -5.9, "upper_mark_eV": -1.3}, "F 2p": {"electrons_per_atom": 5.6, "centre_eV": -2.43, "lower_mark_eV": -5.3, "upper_mark_eV": -0.8}}, "shares_within_0.3_eV_of_the_valence_band_top_percent": {"F 2p": 65, "Hg 5d": 34, "the rest": 1}, "shares_within_0.3_eV_of_the_conduction_band_bottom_percent": {"F 2p": 63, "Hg 5d": 35, "the rest": 2}, "shares_of_the_highest_filled_state_percent": {"F 2p": 64, "Hg 5d": 35, "the rest": 1}, "shares_of_the_lowest_empty_state_percent": {"F 2p": 62, "Hg 5d": 35, "the rest": 3}}, "structure": {"cell": {"a": 5.197, "b": 5.767, "c": 6.965, "alpha": 80.15, "beta": 72.25, "gamma": 89.91}, "sites": [["Hg", "2i", 0.1159, 0.4118, 0.2166], ["Hg", "2i", 0.3486, 0.1086, 0.7411], ["F", "2i", 0.0487, 0.7504, 0.0089], ["F", "2i", 0.1342, 0.3275, 0.5723], ["F", "2i", 0.2689, 0.8378, 0.5984], ["F", "2i", 0.3478, 0.0805, 0.1774], ["F", "2i", 0.524, 0.5878, 0.1799]], "relaxed_in": "r²SCAN", "starting_structure": "a calculated one from the Alexandria database"}, "ground_state": {"method": "r²SCAN", "program": "our DFT code", "energy_above_hull_meV_per_atom": 14, "magnetic_order": "antiferromagnetic"}, "notes_on_the_results": {"notes": ["The remaining notes are on the crystal's structure and ground state.", "Where a spin is spread over several atoms, as here, the gap in r²SCAN was typically about half of HSE06's in our tests."]}, "run_times": {"this_property": ["Our DFT code, r²SCAN single point with density of states (28 atoms, 100 k-points, 576-point k-mesh for the density of states, spin-polarised): 9.0 min on 16 vCPUs (Intel Xeon)."]}}